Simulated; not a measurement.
{"formula": "Rb4Sc3UTe8", "space_group": "R-3m", "property": "magnetic ground state among collinear orders", "method": {"name": "r²SCAN+rVV10", "program": "dft", "known_error": "On compounds of Ce, Yb and the actinides in our tests, it told rightly whether a magnet has a net moment or is an antiferromagnet in 29 of 41, and gave moments to 30 of 43 that have no magnetic order. Its competing phases and elements may have used any of our builds. Put on one zero, their energies agreed within 0.13 meV per atom in nine of ten, but about one magnetic run in fifty ended in another state."}, "notes": ["The moments are spins alone, and a site's is that within a sphere whose radius is about 0.4 of its atom's shortest bond.", "The values with spin–orbit coupling rest on a further run, with no atom moved and the spins started along c. All the others leave it out. A small change in an actinide's spin doesn't show that the coupling matters little.", "A partly filled 5f shell has several states in r²SCAN, and a calculation can end in one that is up to 0.1 eV per atom above the lowest, with another gap and another ranking of the magnetic orders.", "The moments on uranium are the spins alone, without the orbital moment, which opposes the spin and is usually as large or larger. The real moments on uranium, and their order, may be quite different, or they may vanish.", "With spin–orbit coupling a gap in r²SCAN+rVV10 is usually too narrow, so it needn't be nearer the real one than the gap without."], "caution": "Some of these results are doubtful; see the notes after them.", "structure": {"cell": {"a": 8.769, "c": 25.236}, "sites": [["Rb", "3a", 0, 0, 0], ["Rb", "9e", 0.5, 0, 0], ["Sc", "9d", 0.5, 0, 0.5], ["U", "3b", 0, 0, 0.5], ["Te", "6c", 0, 0, 0.2299], ["Te", "18h", 0.1588, 0.8412, 0.101]], "relaxed_in": "r²SCAN+rVV10", "starting_structure": "a calculated one from the Alexandria database"}, "values": {"magnetic_order": "ferromagnetic", "kind_of_order_is_decided_in_this_method": false, "net_moment_μB_per_formula_unit": 3.0, "magnetisation_T": 0.062, "site_moments_μB": {"U": 2.74}, "with_spin_orbit": {"sizes_of_spin_moments_μB": {"U": 2.58}, "net_spin_moment_μB_per_formula_unit": 2.88}, "without_it_on_the_same_k_points": {"sizes_of_spin_moments_μB": {"U": 2.74}, "net_spin_moment_μB_per_formula_unit": 3.0}, "list_of_orders": [{"order": "spins opposed in none of the U–U pairs at 8.77 Å and all at 9.82 Å", "energy_meV_per_magnetic_atom": -0.1}, {"order": "parallel spins", "energy_meV_per_magnetic_atom": 0}, {"order": "spins opposed in 2/3 of the U–U pairs at 8.77 Å and 2/3 at 9.82 Å", "energy_meV_per_magnetic_atom": 2.4}, {"order": "spins opposed in 2/3 of the U–U pairs at 8.77 Å and 1/3 at 9.82 Å", "energy_meV_per_magnetic_atom": 2.5}]}, "ground_state": {"method": "r²SCAN+rVV10", "program": "dft", "energy_above_hull_meV_per_atom": 13}, "notes_on_the_results": {"notes": ["By their coarse meshes of k-points, the list's energies can be several meV off.", "The magnetic order is undecided, since the lowest states are too close to rank with confidence. One of them has opposed spins and no net moment, and the values are for another.", "This is the lowest state found from five collinear starts. The list's distances and energies, per U, are from rougher runs with fewer k-points, on the structure relaxed from parallel spins. With the full k-points, and relaxed only where that promised a gain, the best other state lies 0.1 meV per U higher. The list leaves out the state without moments, which lies at +1948.", "In r²SCAN+rVV10, a gap as narrow as this crystal's is often half the real one, or less."]}}